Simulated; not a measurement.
{"formula": "Tl2RuCl2F4", "space_group": "P-1", "property": "Mössbauer parameters", "of": {"nucleus": "99Ru"}, "method": {"name": "r²SCAN", "program": "dft", "known_error": "In our tests its isomer shifts missed 11 measured ones by 0.06 mm/s on average, of a range of 1.9."}, "notes": ["The parameters are for atoms at rest. Velocities are for the γ ray of 89.4 keV. The coupling is eQVzz, for the excited level's tabulated quadrupole moment Q of +231 mb (Stone, IAEA, INDC(NDS)-0833, 2021).", "The hyperfine field rests on the calculated magnetic order, leaves out its orbital and dipolar parts, which can be as large, and isn't given as a value. In our tests on two oxides, with parallel spins, it was 0.9 and 2.9 times the measured one.", "The isomer shift is against Ru metal, from the density at the nucleus by a straight line that is fitted to the measured shifts of 11 sites. Four of those are complex ions, which we calculated in salts of our own choice. We haven't compared this nucleus's calculated couplings with measured ones.", "Spin–orbit coupling is left out, which can move the gradients at and beside Tl. In our tests it moved some heavy elements' by next to nothing, and Bi's in Bi₂Se₃ by over half.", "The gradients are those of the magnetic state, whose order, uneven filling of the orbitals or slight distortion can give a site a gradient or an asymmetry that the structure's symmetry forbids.", "The gradient at Ru depends on how its open d shell is filled, which spin–orbit coupling, left out here, can change. In our tests on four salts of Fe with nearly degenerate d orbitals, the splittings were mostly 1.6 to 3 times too large.", "The remaining notes are on the crystal's structure and ground state.", "The crystal's structure is within 0.1 Å of space group C2/m.", "The magnetic orders were compared without spin–orbit coupling, which is strong on Ru, and can change which is lowest.", "r²SCAN can choose the wrong magnetic order, or give one to a crystal that really has none."], "caution": "The crystal's structure or ground state is in some doubt; see the notes after the results.", "values": {"sites": {"Ru": {"isomer_shift_mm_per_s": -0.32, "quadrupole_coupling_mm_per_s": 1.35, "Vzz_1e21_V_per_m2": 17.4, "asymmetry": 0.12, "Vzz_axis": "towards a neighbouring F", "contact_hyperfine_field_T": null}}}, "structure": {"cell": {"a": 6.371, "b": 6.398, "c": 6.6, "alpha": 118.17, "beta": 117.45, "gamma": 91.73}, "sites": [["Tl", "2i", 0.2545, 0.7535, 0.4981], ["Ru", "1a", 0, 0, 0], ["Cl", "2i", 0.2643, 0.2613, 0.9985], ["F", "2i", 0.1131, 0.7331, 0.8467], ["F", "2i", 0.2659, 0.1002, 0.3671]], "relaxed_in": "r²SCAN", "starting_structure": "a calculated one from the Alexandria database"}, "ground_state": {"method": "r²SCAN", "program": "dft", "energy_above_hull_meV_per_atom": 4, "magnetic_order": "antiferromagnetic"}, "notes_on_the_results": {"notes": ["At Ru the calculation gives a contact hyperfine field of size 39.4 T.", "By Löwdin's projections, Ru's d orbitals hold 6.09 electrons, and dxy + dx²−y² − (dxz + dyz)/2 − dz² is +0.77, with z along the axis of Vzz. These counts move charge from anions to cations, so they compare only between sites with like neighbours, and to about 0.03 electron. A positive imbalance makes Vzz more positive, but uneven p orbitals, which aren't counted, often outweigh it.", "The remaining notes are on the crystal's structure and ground state.", "The crystal's relaxation began in space group I4/mmm with 9 atoms in the primitive cell, and didn't keep that symmetry.", "The ground state's band edges weren't searched for again with spin–orbit coupling, so its gap with that may be too wide.", "Without a U, the gap in r²SCAN of a compound with moments on an open d shell can be several times too narrow."]}, "run_times": {"this_property": ["r²SCAN single point with electric field gradients (36 atoms, 60 k-points, spin-polarised): 5.3 min on 16 vCPUs (Intel Xeon).", "r²SCAN single point (36 atoms, 60 k-points, spin-polarised): 3.8 min on 16 vCPUs (Intel Xeon).", "Together these used 2.4 vCPU-hours."]}}